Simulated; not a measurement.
{"formula": "Ni9Si4B2", "space_group": "I-42m", "property": "electric field gradients and quadrupole couplings", "method": {"name": "r²SCAN", "program": "our DFT code", "known_error": "In our tests on 74 crystals, 83 quadrupole couplings of various elements lay typically 10% from the measured ones, and within 25% four times in five, though small ones can be far off."}, "notes": ["The gradients are for atoms at rest. Vzz is the tensor's principal value of largest size. A coupling is the size of eQVzz/h, for the isotope's tabulated quadrupole moment Q (Stone, IAEA, INDC(NDS)-0833, 2021). A site's number counts its element's sites in the structure's order."], "caution": "Some of these results are doubtful; see the notes after them.", "structure": {"cell": {"a": 8.58, "c": 4.123}, "sites": [["Ni", "2a", 0, 0, 0], ["Ni", "16j", 0.0792, 0.2947, 0.2485], ["Si", "8i", 0.157, 0.157, 0.7182], ["B", "4c", 0, 0.5, 0]], "relaxed_in": "r²SCAN", "starting_structure": "a calculated one from the Materials Project"}, "values": {"sites": {"Ni1": {"Vzz_1e21_V_per_m2": -0.59, "asymmetry": 0.0, "isotope": "61Ni", "quadrupole_coupling_size_MHz": 2.31, "highest_NQR_line_MHz": 1.16}, "Ni2": {"Vzz_1e21_V_per_m2": -2.07, "asymmetry": 0.88, "isotope": "61Ni", "quadrupole_coupling_size_MHz": 8.1, "highest_NQR_line_MHz": 4.54}, "Si": {"Vzz_1e21_V_per_m2": 3.95, "asymmetry": 0.13}, "B": {"Vzz_1e21_V_per_m2": 0.63, "asymmetry": 0.18, "Vzz_axis": "along c (towards a neighbouring B)", "isotope": "11B", "quadrupole_coupling_size_MHz": 0.615, "highest_NQR_line_MHz": 0.309}}}, "ground_state": {"method": "r²SCAN", "program": "our DFT code", "energy_above_hull_meV_per_atom": 0, "magnetic_order": "none"}, "notes_on_the_results": {"notes": ["By Löwdin's projections, B's p orbital along the axis of Vzz holds 0.82 electrons, and the two across it 1.00 each on average. These counts move charge from anions to cations, so they compare only between sites with like neighbours, and to about 0.03 electron. In our tests an imbalance of under 0.2 electron followed the gradient poorly.", "The gradient at Ni1 and Ni2 is less sure than the known error says. In our repeats of gradients over 0.3 × 10²¹ V/m² that passed our other checks, our DFT code's and VASP's sizes differed by over a quarter at 17 of 48 sites of Ni and 12 of 44 of Ir, against 4% of all others.", "At Ni1, Ni2 and Si, a coarser mesh of k-points may change the gradient by up to a quarter, or by 0.04 × 10²¹ V/m² where it is small.", "Where the asymmetry is near 1, Vzz's sign and axis say little."]}, "run_times": {"this_property": ["Our DFT code, r²SCAN single point with electric field gradients (15 atoms, 1,296 k-points): 19 s on 16 vCPUs (AMD EPYC).", "Our DFT code, r²SCAN single point with electric field gradients (15 atoms, 648 k-points): 54 s on 4 vCPUs (AMD EPYC).", "Our DFT code, r²SCAN single point (15 atoms, 648 k-points): 71 s on 4 vCPUs (AMD EPYC).", "Together these used 13 vCPU-minutes."]}}